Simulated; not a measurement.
{"formula": "La2Zn", "space_group": "C2/m", "property": "plasma frequency and Fermi velocity", "method": {"name": "r²SCAN", "program": "The DFT code and BoltzTraP2 26.3.1", "known_error": "In our tests on 28 metals, its plasma frequencies missed the measured ones by 13% in the median and were mostly too high, most of all in the magnets Fe and FeSn, at 1.7 and 2.6 times the measured."}, "notes": ["BoltzTraP2 interpolated the bands from 2378 irreducible k-points. The sums over the Fermi surface are at 300 K, without spin–orbit coupling. The plasma frequency is Drude's, unscreened. All electrons are taken to have one mean free path λ, which isn't calculated. Correlations that make electrons heavier are left out."], "values": {"plasma_frequency_eV": 2.89, "rms_fermi_velocity_1e5_m_per_s": 3.25, "resistivity_times_mean_free_path_1e-16_ohm_m2": 20.3, "lowest_plasma_frequency_eV": 2.83, "highest_plasma_frequency_eV": 2.98, "resistivity_times_mean_free_path_along_best_axis_1e-16_ohm_m2": 19.1, "resistivity_times_mean_free_path_along_worst_axis_1e-16_ohm_m2": 21.6}, "structure": {"cell": {"a": 12.464, "b": 3.766, "c": 9.169, "beta": 123.09}, "sites": [["La", "4i", 0.0842, 0, 0.3462], ["La", "4i", 0.3411, 0, 0.942], ["Zn", "4i", 0.3762, 0, 0.3475]], "relaxed_in": "r²SCAN", "starting_structure": "a calculated one from the Alexandria database"}, "ground_state": {"method": "r²SCAN", "program": "dft", "energy_above_hull_meV_per_atom": 57, "magnetic_order": "none"}, "notes_on_the_results": {"notes": ["The plasma frequency is 2.98 eV at 8° from c, 2.85 at 8° from the normal to the bc plane and 2.83 along b, with a root mean square of 2.89. On their own k-mesh, these sums have 0.91 states per eV and atom at the Fermi level.", "The resistivity times λ is 19.1 × 10⁻¹⁶ Ω m² at 16° from c, 20.3 at 16° from the normal to the bc plane and 21.6 along b, with a harmonic mean of 20.3.", "The remaining notes are on the crystal's structure and ground state.", "The crystal lies 57 meV per atom above another structure of this formula, one built by analogy with a form of La₂Mg, in space group I4/mmm."]}, "run_times": {"this_property": ["r²SCAN single point with band energies (6 atoms, 240 k-points, bands at 111 k-points): 34 s on 4 vCPUs (Intel Xeon).", "r²SCAN single point with band energies, 6 runs (6 atoms, 240 k-points): from 15 s (bands at 314 k-points) to 57 s (bands at 2,378 k-points) on 16 vCPUs (Intel Xeon), summing to 2.5 min.", "BoltzTraP2, band interpolation and Boltzmann transport, 4 runs (6 atoms): from 3 s (6 bands, 111 irreducible k-points) to 25 s (8 bands, 2,378 irreducible k-points) on 4 vCPUs (Intel Xeon), summing to 36 s.", "Together these used 45 vCPU-minutes."]}}